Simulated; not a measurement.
{"formula": "Fe8Al2Si", "space_group": "C2/m", "property": "surface energy and work function", "of": {"face": "(0 1 0)", "termination": "Fe8Al2Si, with Fe8Al2Si at 2.03 Å beneath it as cut"}, "method": {"name": "r²SCAN on a slab", "program": "dft", "known_error": "In our r²SCAN tests on four faces of Fe and Ni, work functions were 0.25 to 1.0 eV too low, and Fe's mean surface energy matched measurement; other magnets' are untested."}, "notes": ["The slab was started in the crystal's magnetic order, and no other was tried at the face.", "The surface stress is rough: in our test on one face of a metal, it went from 0.8 to 1.9 N/m with the mesh and the thickness.", "The moments are sizes, for each element's outermost atoms, however deep those lie. Each is within a sphere whose radius is about 0.4 of its atom's shortest bond, so a change in that bond at the face changes the value by that alone.", "The cut breaks 33.8 Fe–Fe (2.44 to 2.90 Å), 18.4 Fe–Al (2.50 to 2.76 Å), 12.3 Fe–Si (2.51 to 2.78 Å) and 3.1 Al–Al (2.94 Å) bonds per nm², for the two new faces together.", "The slab is bare and stoichiometric. A learned potential (PET-OMat) chose its cut and starting positions, from which r²SCAN relaxed it. A reconstruction may have been missed, and no other thickness was tried.", "The remaining notes are on the crystal's structure and ground state.", "r²SCAN puts the magnetic metals Cr, Fe and Co too low in energy beside many of their compounds, so one that has been made can seem unstable, most of all where that element is among its competing phases.", "r²SCAN can give a metal moments that are too large, or that the real one lacks, and can choose the wrong order."], "values": {"surface_energy_J_per_m2": 2.15, "work_function_eV": 4.7, "tensile_surface_stress_averaged_over_directions_N_per_m": 1.8, "outer_atoms_move_out_from_slab_middle_A": {"Al": 0.08, "Fe": {"least": -0.1, "greatest": 0.08}, "Si": -0.1}, "moment_within_spheres_of_topmost_atoms_μB": {"Fe": 2.82}, "their_moment_within_spheres_in_the_crystal_μB": {"Fe": 2.59}}, "structure": {"cell": {"a": 11.955, "b": 4.052, "c": 6.144, "beta": 117.67}, "sites": [["Fe", "4i", 0.0858, 0, 0.4488], ["Fe", "4i", 0.1803, 0, 0.8983], ["Fe", "4i", 0.3632, 0, 0.8289], ["Fe", "4i", 0.4638, 0, 0.2704], ["Al", "4i", 0.2807, 0, 0.3632], ["Si", "2a", 0, 0, 0]], "relaxed_in": "r²SCAN", "starting_structure": "a calculated one from the Alexandria database", "slab": {"atoms": 66, "thickness_A": 12.2, "surface_cell": {"a": 6.14, "b": 10.6, "gamma": 86.8}}}, "ground_state": {"method": "r²SCAN", "program": "dft", "energy_above_hull_meV_per_atom": 41, "magnetic_order": "ferromagnetic"}, "run_times": {"this_property": ["The learned potential PET-OMat, first guess at the structure, which DFT may not use (11 atoms): 8 s on 4 vCPUs (AMD EPYC).", "The learned potential PET-OMat, screening and relaxations of candidate slabs, 4 runs: from 44 s (at most 96 atoms, 1 face) to 3.1 min (at most 96 atoms, 18 faces) on 16 vCPUs (AMD EPYC), summing to 5.4 min.", "r²SCAN relaxation in a fixed cell (66 atoms, 25 k-points, spin-polarised, cell with vacuum, 12 steps): 15 s on one H100 GPU.", "r²SCAN relaxation in a fixed cell, 2 runs (66 atoms, 24 k-points, spin-polarised, cell with vacuum, 5 steps): 3.6 min each on 16 vCPUs.", "r²SCAN single point, 4 runs (spin-polarised): from 3.0 min (11 atoms, 1,728 k-points) to 7.0 min (66 atoms, 56 k-points, cell with vacuum) on 16 vCPUs, summing to 19 min.", "r²SCAN single point, 2 runs (11 atoms, spin-polarised): 3.1 min (1,792 k-points) and 3.2 min (1,728 k-points) on 4 vCPUs (Intel Xeon 6975P-C).", "Together these used 8.9 vCPU-hours and 15 s of an H100.", "These runs were for 3 cuts of its faces together."]}}